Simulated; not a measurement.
{"formula": "CuPtAsO6", "space_group": "P-31c", "property": "band gap", "method": {"name": "HSE06, without phonons or spin–orbit coupling", "program": "dft", "known_error": "In our tests HSE06 and r²SCAN disagreed on which magnets are half-metals, as on Co₂MnSi and Co₂FeSi, and we have no test of one spin's gap against measurement."}, "notes": ["HSE06 exaggerates a metal's splitting of the spins, and can make a half-metal of one that really has no such gap, or no moments.", "The calculation keeps the crystal's symmetry, so it could miss a gap that needs orbitals or charges to order, or atoms to pair.", "Spin–orbit coupling, which is left out, can open a gap in a partly filled 4d or 5d shell.", "The remaining notes are on the crystal's structure and ground state.", "r²SCAN binds monovalent Cu in oxides too weakly against divalent Cu and the metal, by about 0.1 eV for each Cu atom in our test against measurement. So it makes Cu₂O unstable against CuO and Cu, though the real one is stable.", "Without a U, r²SCAN can turn an insulating oxide or halide with moments into a metal.", "r²SCAN can give a metal moments that are too large, or that the real one lacks, and can choose the wrong order."], "caution": "Some of these results are doubtful; see the notes after them.", "values": {"band_gap_eV": 0.0, "gap_of_one_spin_eV": 4.21}, "structure": {"cell": {"a": 4.958, "c": 8.57}, "sites": [["Cu", "2b", 0, 0, 0], ["Pt", "2c", "1/3", "2/3", 0.25], ["As", "2d", "2/3", "1/3", 0.25], ["O", "12i", 0.0204, 0.3615, 0.6304]], "relaxed_in": "r²SCAN", "starting_structure": "a calculated one from the Alexandria database"}, "ground_state": {"method": "r²SCAN", "program": "dft", "energy_above_hull_meV_per_atom": 68, "band_gap_eV": 0.0, "band_gap_with_spin_orbit_eV": 0.0, "magnetic_order": "ferromagnetic"}, "notes_on_the_results": {"notes": ["It is a half-metal in HSE06: the majority spin has a gap of 4.21 eV, with the Fermi level about 0.5 eV above the gap's lower edge.", "HSE06's state is the lower of two that were found with the d or f orbitals filled differently, by 4 meV per atom.", "In r²SCAN it is a half-metal too."]}, "run_times": {"this_property": ["HSE06 single point with band energies (18 atoms, 96 k-points, bands at 13 k-points, spin-polarised): 1.9 min on 16 vCPUs (AMD EPYC).", "PBEsol+U single point, 2 runs (18 atoms, 18 k-points, spin-polarised): 9 to 79 s each on 4 vCPUs (AMD EPYC).", "PBEsol+U search for the lowest filling of the orbitals (18 atoms, 18 k-points, spin-polarised, light settings): 2.7 min on 4 vCPUs (AMD EPYC).", "PBEsol+U single point, 4 runs (18 atoms, 18 k-points, spin-polarised): 11 to 35 s each on 4 vCPUs (AMD EPYC), summing to 74 s.", "HSE06 single point with band energies (18 atoms, 96 k-points, bands at 13 k-points, spin-polarised): 17 min on 16 vCPUs (AMD EPYC).", "Together these used 5.4 vCPU-hours."]}}